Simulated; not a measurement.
{"formula": "Cd4ZnTe5", "space_group": "R3m", "property": "point defect", "of": {"defect": "F on Te's site", "site": ["Te", "3a", 0, 0, 0.1465]}, "method": {"name": "r²SCAN+rVV10 supercell at one k-point, searched from several starting structures in PBEsol, corrected for its size, and set against HSE06's band edges", "program": "VASP 6.6.1, with our DFT code for the band edges and the permittivity, and pydefect 0.10.1 for the correction", "known_error": "Twenty donors' levels were 0.15 eV from measured ones on average, but the seven deeper than 0.1 eV were 0.4 off and the worst 1.4; formation energies were 0.5 eV off for Schottky and Frenkel pairs, nearly all in halides, and a like calculation of neutral oxygen vacancies was 0.8 eV off."}, "notes": ["F₂ is taken as no richer than at 1000 K and 1 bar, and all else is at 0 K.", "Only the nearest neighbours are listed, so longer bonds may be left out.", "The remaining notes are on the crystal's structure and ground state.", "Without spin–orbit coupling, a narrow gap in r²SCAN+rVV10 of a compound of Sb, Te, Hg or Tl can be too wide as well as too narrow.", "With spin–orbit coupling a gap in r²SCAN+rVV10 is usually too narrow, so it needn't be nearer the real one than the gap without."], "structure": {"cell": {"a": 4.543, "c": 55.94}, "sites": [["Cd", "3a", 0, 0, 0], ["Cd", "3a", 0, 0, 0.1969], ["Cd", "3a", 0, 0, 0.4015], ["Cd", "3a", 0, 0, 0.5985], ["Zn", "3a", 0, 0, 0.7997], ["Te", "3a", 0, 0, 0.1465], ["Te", "3a", 0, 0, 0.3512], ["Te", "3a", 0, 0, 0.5482], ["Te", "3a", 0, 0, 0.7526], ["Te", "3a", 0, 0, 0.9497]], "relaxed_in": "r²SCAN+rVV10", "starting_structure": "a calculated one from the Alexandria database"}, "values": {"host_band_gap_eV": 1.57, "stable_charges": [1, -1], "transition_levels": [{"charges": "+1/-1", "above_valence_band_eV": 1.22, "below_conduction_band_eV": 0.35}], "formation_energy_with_fermi_level_at_valence_band_top_eV": {"+1": 0.54, "-1": 2.99}, "formation_energy_with_fermi_level_in_mid_gap_eV": 1.33, "growth_for_these_energies": {"favours_the_defect": "most", "chemical_potentials_from_elements_at_0_K_eV": {"F": -3.91, "Te": -1.03}, "in_equilibrium_with": ["the phases into which the crystal would decompose, in its place", "elemental Cd", "solid CdTe from the Materials Project", "solid ZnTe from the Materials Project", "solid ZnF₂ from the Materials Project"]}}, "ground_state": {"method": "r²SCAN+rVV10", "program": "our DFT code", "energy_above_hull_meV_per_atom": 14, "magnetic_order": "none"}, "notes_on_the_results": {"notes": ["Charges from +1 to −1 were calculated, in a supercell of 70 atoms whose images lie 12.0 Å apart. There, at one mean-value k-point, away from Γ, VASP relaxed 13 defect structures with PBEsol, and then, with r²SCAN+rVV10, the best at each charge that the defect held. A relaxation stops, often at its first step in the second functional, once it is predicted to gain under 4 meV more in the first or 8 meV in the second, and that gain is counted. One that runs out of steps may have up to 50 meV left. The size correction (after Kumagai and Oba) uses a static permittivity of 10.5 to 10.7 by axis. Of three sites it is on the one that is lowest at a charge of +1, by 0.20 and 0.50 eV in PBEsol. Its other charges were started only there, and on another site its levels may differ. Of the five sites that Te has, only three were calculated.", "Aligned by the mean electrostatic potential, HSE06's valence-band top lies 0.23 eV below r²SCAN+rVV10's, and its conduction-band bottom 0.20 eV above r²SCAN+rVV10's, whose gap is 1.15 eV with the supercell's settings. These values leave out spin–orbit coupling, which narrows the ground state's gap by 0.26 eV. Unless it is said below, a deep level stays put while those edges move, so its depth changes by that edge's shift.", "The level (+1/−1) takes more than one electron at once (negative U), and there the charge 0 lies 0.33 eV higher by a hydrogen-like estimate.", "At a charge of +1, it has 1 Zn at 1.94 Å and 1 Cd at 2.26 Å, where Te had 3 Zn at 2.73 Å and 1 Cd at 2.82 Å (of which 2 Zn are now 4.27 to 4.42 Å away), and lies 1.2 Å off the site, and 2 Zn atoms have moved 0.8 Å away from the defect's site. At a charge of −1, it has 1 Zn at 1.92 Å and 1 Cd at 2.28 Å, where Te had 3 Zn at 2.73 Å and 1 Cd at 2.82 Å (of which 2 Zn are now 3.87 to 3.95 Å away), and lies 1.4 Å off the site, and one Cd atom has moved 1.7 Å towards the defect's site.", "These energies put the crystal 14 meV per atom above its competing phases of other formulas, which is within the functional's error, so it is taken as level with them, which narrows the chemical potentials' range or fixes them."]}, "run_times": {"this_property": ["Our DFT code, r²SCAN single point, 2 runs (10 atoms): 5 s (25 k-points) and 25 s (128 k-points) on 4 vCPUs.", "Our DFT code, r²SCAN single point with band energies (10 atoms, 25 k-points, bands at 35 k-points): 5 s on 16 vCPUs (AMD EPYC).", "Our DFT code, r²SCAN single point with band energies, 2 runs (10 atoms): 9 s (64 k-points, bands at 4 k-points) and 12 s (25 k-points, bands at 7 k-points) on 4 vCPUs (Intel Xeon 6975P-C).", "Our DFT code, HSE06 single point with band energies (10 atoms, 49 k-points, bands at 1 k-point): 85 s on 16 vCPUs (AMD EPYC).", "Our DFT code, r²SCAN DFPT Γ-point phonons, permittivity and Born charges with their ground state (10 atoms, 100 k-points, 200-point k-mesh for the density and further k-points of its own for the field's response): 9 s on one H100 GPU.", "pydefect, finite-size charge corrections, 15 runs: 2 to 5 s each on 4 vCPUs (AMD EPYC), summing to 37 s.", "Its runs, timed or not, include those on the perfect crystal, and any on an element, but not those behind its hull of competing phases."]}}